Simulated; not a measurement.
{"formula": "LaAg2In", "space_group": "Fm-3m", "property": "orbital make-up of the electronic states", "method": {"name": "r²SCAN, with Löwdin's projections of the states", "program": "our DFT code", "known_error": "In our tests on 61 crystals, our DFT code and VASP agreed within 0.05 eV on a centre and 1 point on a share nine times in ten, but another choice of orbitals often changes a share by 10 to 60% of itself, and typically moves a centre by 0.1 eV, or by 0.3 for an early metal's d and 0.7 for a metal's p."}, "notes": ["Our DFT code projects the states on free atoms' orbitals, made orthogonal by Löwdin's method, and our own script averages over energy, so counts and shares are approximate.", "A shell's centre is the mean energy of the middle 80% of its filled states, over all its element's atoms, and its marks are the means around their 10% and 90% points. Its count includes its share of the bonds, so a formally empty shell has one too.", "Energies are from the Fermi level, and states are counted down to −12 eV, or −17 for La 5d, In 5s and In 5p. A shell may have gaps between its marks, so its centre is a mean and needn't be a level. Weight in a distant band can pull a mark far out, and the centre too.", "Densities of states are of both spins, and are converged to about 5%, except beside narrow peaks and in dips. Those at the Fermi level are averaged over about 0.1 eV, so beside a steep edge they take in its tail.", "The rest of the states lies in shells that aren't named, such as most elements' outer s, or in no orbital, as between the atoms. Most metals' empty p shells aren't projected on, so their neighbours' counts and shares take in part of that weight.", "The d shell of La is wide enough to take in part of the neighbours' states, so its weight in the filled states and at the Fermi level can be too high.", "The f shell of La is empty in the free atom, so its count is mixed in from other states, and its weight in the filled states and at the Fermi level depends much on the projection.", "These states are calculated without spin–orbit coupling, which would split In 5p."], "values": {"filled_shells": {"La 5d": {"electrons_per_atom": 2.5, "centre_eV": -2.11, "lower_mark_eV": -5.7, "upper_mark_eV": -0.3}, "La 4f": {"electrons_per_atom": 0.1, "centre_eV": -2.32, "lower_mark_eV": -5.3, "upper_mark_eV": -0.2}, "Ag 4d": {"electrons_per_atom": 9.7, "centre_eV": -4.9, "lower_mark_eV": -5.4, "upper_mark_eV": -4.3}, "In 5s": {"electrons_per_atom": 1.3, "centre_eV": -5.46, "lower_mark_eV": -6.7, "upper_mark_eV": -2.1}, "In 5p": {"electrons_per_atom": 2.4, "centre_eV": -1.87, "lower_mark_eV": -5.0, "upper_mark_eV": -0.3}}, "states_at_the_fermi_level_per_eV_per_atom": 0.36, "mean_states_per_eV_per_atom_in_ranges_from_the_fermi_level": {"−1.5 to 0 eV": 0.51, "−0.3 to 0 eV": 0.47, "0 to 0.3 eV": 0.28, "0 to 1.5 eV": 0.36}, "shares_at_the_fermi_level_percent": {"La 5d": 47, "In 5p": 32, "Ag 4d": 6, "La 4f": 4, "In 5s": 1, "the rest": 10}, "states_at_the_fermi_level_per_eV_per_atom_of_its_element": {"La 5d": 0.67, "La 4f": 0.057, "Ag 4d": 0.041, "In 5s": 0.014, "In 5p": 0.46}}, "structure": {"cell": {"a": 7.202}, "sites": [["La", "4a", 0, 0, 0], ["Ag", "8c", 0.25, 0.25, 0.25], ["In", "4b", 0.5, 0.5, 0.5]], "relaxed_in": "r²SCAN", "starting_structure": "a measured one from the Crystallography Open Database"}, "ground_state": {"method": "r²SCAN", "program": "our DFT code", "energy_above_hull_meV_per_atom": 15, "magnetic_order": "none"}, "notes_on_the_results": {"notes": ["Within 1.5 eV of the Fermi level the density of states, per eV and atom and averaged over about 0.1 eV, is highest (1.14) at −0.45 eV. It stays above half of that from −0.62 to −0.23 eV. Within 1.5 eV of the Fermi level it is lowest (0.23) at +0.45 eV."]}, "run_times": {"this_property": ["Our DFT code, r²SCAN single point with density of states (4 atoms, 9×9×9 k-mesh, 16×16×16 k-mesh for the density of states): 12 s on 4 vCPUs (AMD EPYC)."]}}